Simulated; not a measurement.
{"formula": "LiScSi2O6", "space_group": "P2_1/c", "property": "electric field gradients and quadrupole couplings", "method": {"name": "r²SCAN", "program": "dft", "known_error": "In our tests on 74 crystals, 83 quadrupole couplings of various elements lay typically 10% from the measured ones, and within 25% four times in five, though small ones can be far off."}, "notes": ["The gradients are for atoms at rest. Vzz is the tensor's principal value of largest size. A coupling is the size of eQVzz/h, for the isotope's tabulated quadrupole moment Q (Stone, IAEA, INDC(NDS)-0833, 2021). A site's number counts its element's sites in the structure's order.", "The remaining notes are on the crystal's structure and ground state.", "The gap in r²SCAN is typically 20 to 30% too narrow, by our tests."], "caution": "Some of these results are doubtful; see the notes after them.", "structure": {"cell": {"a": 9.377, "b": 8.979, "c": 5.347, "beta": 101.96}, "sites": [["Li", "4e", 0.2482, 0.0027, 0.0085], ["Sc", "4e", 0.2505, 0.1434, 0.5099], ["Si", "4e", 0.05, 0.6635, 0.7626], ["Si", "4e", 0.4501, 0.6638, 0.2189], ["O", "4e", 0.1071, 0.744, 0.5276], ["O", "4e", 0.1199, 0.5, 0.7844], ["O", "4e", 0.1283, 0.1673, 0.796], ["O", "4e", 0.3712, 0.1649, 0.2211], ["O", "4e", 0.3749, 0.505, 0.2382], ["O", "4e", 0.398, 0.7264, 0.9267]], "relaxed_in": "r²SCAN", "starting_structure": "a calculated one from the Materials Project"}, "values": {"sites": {"Li": {"Vzz_1e21_V_per_m2": -0.165, "asymmetry": 0.16, "isotope": "7Li", "quadrupole_coupling_size_MHz": 0.159, "highest_NQR_line_MHz": 0.08}, "Sc": {"Vzz_1e21_V_per_m2": -1.15, "asymmetry": 0.88, "Vzz_axis": "at 58° to its shortest bond (to O)", "isotope": "45Sc", "quadrupole_coupling_size_MHz": 6.12, "highest_NQR_line_MHz": 1.2}, "Si1": {"Vzz_1e21_V_per_m2": -2.37, "asymmetry": 0.33}, "Si2": {"Vzz_1e21_V_per_m2": -2.56, "asymmetry": 0.5}, "O1": {"Vzz_1e21_V_per_m2": 8.74, "asymmetry": 0.19, "isotope": "17O", "quadrupole_coupling_size_MHz": 5.41, "highest_NQR_line_MHz": 1.61}, "O2": {"Vzz_1e21_V_per_m2": 4.82, "asymmetry": 0.32, "isotope": "17O", "quadrupole_coupling_size_MHz": 2.98, "highest_NQR_line_MHz": 0.878}, "O3": {"Vzz_1e21_V_per_m2": 4.93, "asymmetry": 0.4, "isotope": "17O", "quadrupole_coupling_size_MHz": 3.05, "highest_NQR_line_MHz": 0.889}, "O4": {"Vzz_1e21_V_per_m2": 4.9, "asymmetry": 0.37, "isotope": "17O", "quadrupole_coupling_size_MHz": 3.04, "highest_NQR_line_MHz": 0.888}, "O5": {"Vzz_1e21_V_per_m2": 4.86, "asymmetry": 0.28, "isotope": "17O", "quadrupole_coupling_size_MHz": 3.01, "highest_NQR_line_MHz": 0.889}, "O6": {"Vzz_1e21_V_per_m2": 8.94, "asymmetry": 0.2, "isotope": "17O", "quadrupole_coupling_size_MHz": 5.53, "highest_NQR_line_MHz": 1.65}}}, "ground_state": {"method": "r²SCAN", "program": "dft", "energy_above_hull_meV_per_atom": 0, "magnetic_order": "none"}, "notes_on_the_results": {"notes": ["Where the asymmetry is near 1, Vzz's sign and axis say little."]}, "run_times": {"this_property": ["r²SCAN single point with electric field gradients (40 atoms, 96 k-points): 16 s on 16 vCPUs (AMD EPYC)."]}}